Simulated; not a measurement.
{"formula": "HfZr5N3", "space_group": "Cmmm", "property": "optical response and colour of a metal", "method": {"name": "r²SCAN", "program": "dft", "known_error": "In our tests on 21 metals, its reflectance near 633 nm missed the measured one by 4 percentage points in the median, but by 19 to 28 in copper, TiN and AuAl₂, and in an earlier test by 38 in VN."}, "notes": ["The spectrum is that of independent particles, without local fields or spin–orbit coupling. The free electrons' damping isn't calculated, but taken as 0.1 eV. The transitions between bands are smeared by 0.1 eV, and their lifetimes, which would smooth peaks and dips, are left out.", "A reflectance is a flat surface's at normal incidence, and the colour is that of its mirror reflection in daylight. They and ε are means over polarisations. The film is free-standing and has that mean ε, and the sunlight is AM1.5G. The sphere is far smaller than the wavelength, and a value for a range is a mean over photon energy.", "The lowest plasmon is taken as the first energy at which ε₁ rises through zero with an ε₂ under 2, or under 5 if that zero is sharp. The strongest peak of energy loss can lie far higher. Over 8 eV ε₁ often grazes zero, so the plasmon can be many eV wide, and another zero could have counted. Its energy hasn't been tested against measurement."], "values": {"unscreened_plasma_energy_of_free_electrons_eV": 3.89, "least_unscreened_plasma_energy_over_polarisations_eV": 2.95, "polarisation_of_plasmon_and_onset": "along c", "lowest_plasmon_eV": 14.8, "interband_onset_eV": null, "reflectance_percent": {"450 nm": 41, "550 nm": 42, "633 nm": 44, "650 nm": 45}, "permittivity_at_633_nm": {"ε1": 2.8, "ε2": 14}, "interband_ε2": {"0.5 eV": 23, "0.75 eV": 26, "1 eV": 25, "1.25 eV": 21, "1.5 eV": 16, "2 eV": 14, "3 eV": 12, "5 eV": 7.3}, "colour_CIELAB": {"L*": 71, "a*": 0, "b*": 1, "C*": 1}, "sunlight_absorbed_by_an_opaque_piece_percent": 49, "daylight_through_a_10_nm_film_percent": 33, "width_of_hyperbolic_range_eV": 0.0, "absorption_of_a_small_sphere_in_water_um2_per_um3": {"400 to 700 nm": 17, "700 to 1350 nm": 7.7}, "mean_interband_ε2_from_800_to_2500_nm": 23}, "structure": {"cell": {"a": 7.662, "b": 22.836, "c": 3.294}, "sites": [["Hf", "4i", 0, 0.0984, 0], ["Zr", "4h", 0.2039, 0, 0.5], ["Zr", "4i", 0, 0.2341, 0], ["Zr", "4i", 0, 0.4321, 0], ["Zr", "8q", 0.2038, 0.3336, 0.5], ["N", "2a", 0, 0, 0], ["N", "2c", 0.5, 0, 0.5], ["N", "4i", 0, 0.333, 0], ["N", "4j", 0, 0.1646, 0.5]], "relaxed_in": "r²SCAN", "starting_structure": "a calculated one from the Alexandria database"}, "ground_state": {"method": "r²SCAN", "program": "dft", "energy_above_hull_meV_per_atom": 2, "magnetic_order": "none"}, "notes_on_the_results": {"notes": ["The DFT code found the electrons' ground state again for the spectrum, with its own PAW datasets, at the structure that an earlier build had relaxed. The spectrum's ε₁ includes, at each photon energy, the part from the empty bands above those that are summed, and from the atoms' cores where their datasets allow that.", "The free electrons' plasma energy is 3.89 eV (3.1 along a, 2.9 along b and 5.2 along c). The plasmon is given for light polarised along c, where the crystal conducts best. That polarisation's ε₁ first rises through zero at 1.74 eV, but with an ε₂ of 9.2 that is too damped to count as a plasmon. The lowest zero that is sharp, or has little loss, is the plasmon at 14.80 eV.", "Up to 8 eV, the mean ε₂ of the transitions between bands has local peaks of 26 at 0.8 eV and 9.8 at 6.2 eV. For light polarised along c, the ε₂ of the transitions between bands is already over 1 at 0.3 eV, the lowest energy that is looked at, so no onset is given. A clear window, in which it stays under 1 just above the plasmon, is looked for only where the plasmon lies under 5 eV.", "At 633 nm, depending on the polarisation, it reflects 47% along a, 48% along b and 38% along c, a contrast of 10 points.", "The absorption of a small sphere of it in water has no strong, clear peak between 0.5 and 5 eV, but rises to 41 μm² per μm³ by 5 eV. The sphere's plasmon needs ε₁ near −3.5 and a small ε₂.", "From 0.53 eV to 1.73 eV, ε₁ is negative for one polarisation and positive for another, and that is the widest of several such stretches. But to count as hyperbolic it has to be larger in size than ε₂ in both, and no such range is 0.05 eV wide. Within that stretch it comes nearest at 0.76 eV, where ε is 10 + 32i along a, 9.0 + 34i along b and −32 + 23i along c.", "ε₁ only grazes zero at the plasmon of 14.80 eV, so a small change in ε₁ would remove that crossing. At energies just above the plasmon it stays under 0.03, and it turns negative again at 15.10 eV. Its widest positive stretch after that is from 17.04 eV to the spectrum's end, at 24.00 eV."]}, "run_times": {"this_property": ["r²SCAN single point with independent-particle optics (18 atoms, 264 k-points, 150 empty bands, k·p interpolation between 132 of the k-points): 2.2 min on 16 vCPUs (Intel Xeon)."]}}